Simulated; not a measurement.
{"series": "Guests making the same hops into vacancies of amorphous Ni₅₀Ta₅₀, in which only the guest changes", "guest": "Ge", "host": "amorphous Ni₅₀Ta₅₀", "what": "One Ge atom on a site of Ni or Ta, hopping into a vacancy of that site's element beside it. A real glass needn't diffuse by vacancies, which can close up, above all when it's warm.", "method": "Plane-wave PAW DFT in our DFT code, in neutral cells at the host's own lattice, with a Gaussian smearing of 0.1 eV and no vibrational terms. r²SCAN relaxed the atoms to about 0.025 eV/Å, and ran climbing-image elastic bands to 0.06, at the one k-point (¼, ¼, ¼) and without the program's default test that a top has only one unstable direction. Its energies are single points with a search for lower electronic states, on a shifted 2×2×2 mesh, with a smooth cutoff centred on 510 eV, and are extrapolated to no smearing. PBEsol and RPBE have the same structures, scaled to the host's volume in that functional, with no relaxation or search of their own, so a very low barrier can come out negative. They start from r²SCAN's state, or for a foreign guest from V to Ni afresh, with a moment on it.", "search": "The learned potential PET-MAD-S 1.6 tried 96 random vacancies, each with up to three of its nearest like atoms. 76 stayed open at both ends of a hop with a barrier, and each took its easiest such hop. r²SCAN ran 12 of them for the host's own atom, and these are among those that it confirmed. So they aren't a fair sample of all its sites, and probably favour that atom over a guest. A guest starts from that atom's band. The potential also relaxed three bowed paths for it, and r²SCAN ran the lowest that went another way, if that was about as low. Other neighbours' hops, and the vacancy's way back round the guest, weren't tried.", "definitions": "The substitution energy is that of exchanging a host atom for the guest, with both elements as reservoirs. It and the binding count from any lower state to which the host relaxed once its atom was put back (host_settled_by_eV). A vacancy's formation energy is against its own element too. The binding is positive where the guest makes the vacancy cheaper to form. The barrier is the path's top over its start. The activation over the host's own atom is the guest's barrier, less that atom's on the same hop and less the binding. An element's reference is its crystal, relaxed in each functional: diamond-type Ge; face-centred cubic Ni (μB an atom: 0.7 in r²SCAN, 0.6 in PBEsol, 0.7 in RPBE); body-centred cubic Ta. A rate is (kT/h) exp(−barrier/kT), with that prefactor assumed, for a guest that is already at the start. It ignores the hop back, and so is no rate of diffusion. Neighbours lie within 0.45 Å of the sum of the two covalent radii. Charges and volumes are Bader's, and are null where the program warned of unstable basins at or beside the guest, and for Be, whose charges proved erratic. Moments are Hirshfeld's, and in a host that is otherwise no magnet a small one on the cell alone may be an artefact. atoms_near lists those within 3.6 Å of the guest, by their x, y and z from it in Å. band is at the one k-point, and gives each image's distance of the guest from its start in Å, and its energy in eV. Of the other bands, an unfinished one was usually stopped as too high, so its top is no saddle, and one to no well ends under 0.05 eV below its top. band's_warnings are the program's own codes. estimated_change_at_a_relaxed_volume_eV comes from the pressures and the bulk modulus, and isn't included in any value.", "lab_check": "This missed its check. In 14 cases in glasses of metals alone, changes between guests in the main method's mean activation over the host's own atom were set against those in measured activation energies of diffusion (Hahn et al., 1987; Dörner and Mehrer, 1991; Sharma et al., 1994; Faupel et al., 2003). They were off by a mean of 0.28 eV, or 99% of their measured size, and 3 of the 6 over 0.3 eV had the right sign. No barrier, binding, substitution energy or vacancy's energy was checked by itself.", "known_errors": "Sites differ, and one guest's barriers in one host scatter by a median 60% of their mean. A missed path leaves a barrier too high. Twice as many bowed paths from another seed moved 48 barriers by a mean of 0.000 eV (0.0% of their mean size). Going from the one k-point to the mesh moved 1309 barriers of voids and vacancies by a mean of 0.05 eV (5% of their mean size), and a 3×3×3 mesh then moved 16 voids' barriers by a mean of 0.02 eV (1% of their mean size). VASP's r²SCAN, on the same structures, differed from 23 barriers by a mean of 0.005 eV (0.5% of their mean size). The test of a top's order left 13 voids' barriers unchanged, 12 of them in metallic glasses. Three more, in trial cells of nitrides, gave no comparison, as the repeat found a lower start. No larger cell was tried.", "the_host": {"cells": "3 periodic cells with no surface, chosen from four or five for a low energy and no strong Bragg peak, though so small a cell can be partly ordered or demixed. Learned potentials quenched them from the melt (NEP89, under 1 GPa, at about 2 and 8 K/ps). The learned PET-MAD-S 1.6 annealed each briefly and kept whichever of 450 or more local disturbances, swaps of unlike atoms among them, lowered it, and r²SCAN relaxed it to about zero stress. Such a glass can still settle further, and a deposited film can be more porous, less pure or crystalline.", "atoms_in_a_cell": {"Ni": 50, "Ta": 50}, "in_r²SCAN_without_spin": {"density_g_cm3": 13.91, "one_cell's_rough_bulk_modulus_GPa": 230, "states_at_the_Fermi_level_per_eV_and_atom": 0.83, "mean_Bader_charges_e": {"Ni": -0.81, "Ta": 0.81}}}, "over_the_hops": {"on_Ni_sites": {"substitution_energy_eV": {"count": 2, "mean": {"r²SCAN": -0.14, "PBEsol": -0.17, "RPBE": 0.01}, "r²SCAN's_range": [-0.19, -0.09], "r²SCAN's_standard_error": 0.05, "methods'_agreement_beyond_0.05_eV": {"on_each_member's_sign": {"agree": 0, "disagree": 0, "too_close_to_tell": 2}, "on_each_pair's_order": {"agree": 1, "disagree": 0}}}, "binding_to_the_vacancy_eV": {"count": 2, "mean": {"r²SCAN": 0.09, "PBEsol": 0.12, "RPBE": 0.12}, "r²SCAN's_range": [0.0, 0.18], "r²SCAN's_standard_error": 0.09, "methods'_agreement_beyond_0.05_eV": {"on_each_member's_sign": {"agree": 1, "disagree": 0, "too_close_to_tell": 1}, "on_each_pair's_order": {"agree": 1, "disagree": 0}}}, "barrier_eV": {"count": 2, "mean": {"r²SCAN": 1.28, "PBEsol": 1.29, "RPBE": 1.13}, "r²SCAN's_range": [0.35, 2.2], "r²SCAN's_standard_error": 0.92, "methods'_agreement_beyond_0.05_eV": {"on_each_member's_sign": {"agree": 2, "disagree": 0}, "on_each_pair's_order": {"agree": 1, "disagree": 0}}}, "activation_over_the_host's_own_atom_eV": {"count": 2, "mean": {"r²SCAN": -0.34, "PBEsol": -0.32, "RPBE": -0.34}, "r²SCAN's_range": [-0.58, -0.1], "r²SCAN's_standard_error": 0.24, "methods'_agreement_beyond_0.05_eV": {"on_each_member's_sign": {"agree": 1, "disagree": 0, "too_close_to_tell": 1}, "on_each_pair's_order": {"agree": 1, "disagree": 0}}}}, "on_Ta_sites": {"substitution_energy_eV": {"count": 2, "mean": {"r²SCAN": -0.56, "PBEsol": -0.72, "RPBE": -0.48}, "r²SCAN's_range": [-0.57, -0.56], "r²SCAN's_standard_error": 0.0, "methods'_agreement_beyond_0.05_eV": {"on_each_member's_sign": {"agree": 2, "disagree": 0}, "on_each_pair's_order": {"agree": 0, "disagree": 0, "too_close_to_tell": 1}}}, "binding_to_the_vacancy_eV": {"count": 2, "mean": {"r²SCAN": 0.01, "PBEsol": 0.0, "RPBE": 0.05}, "r²SCAN's_range": [-0.12, 0.15], "r²SCAN's_standard_error": 0.13, "methods'_agreement_beyond_0.05_eV": {"on_each_member's_sign": {"agree": 2, "disagree": 0}, "on_each_pair's_order": {"agree": 1, "disagree": 0}}}, "barrier_eV": {"count": 2, "mean": {"r²SCAN": 0.47, "PBEsol": 0.36, "RPBE": 0.34}, "r²SCAN's_range": [0.38, 0.55], "r²SCAN's_standard_error": 0.09, "methods'_agreement_beyond_0.05_eV": {"on_each_member's_sign": {"agree": 2, "disagree": 0}, "on_each_pair's_order": {"agree": 1, "disagree": 0}}}, "activation_over_the_host's_own_atom_eV": {"count": 2, "mean": {"r²SCAN": 0.25, "PBEsol": 0.21, "RPBE": 0.07}, "r²SCAN's_range": [-0.01, 0.52], "r²SCAN's_standard_error": 0.27, "methods'_agreement_beyond_0.05_eV": {"on_each_member's_sign": {"agree": 1, "disagree": 0, "too_close_to_tell": 1}, "on_each_pair's_order": {"agree": 1, "disagree": 0}}}}}, "hops": [{"hop": 1, "cell": 1, "between_sites_of": "Ni", "barrier_eV": {"r²SCAN": 0.35, "PBEsol": 0.31, "RPBE": 0.3}, "end_over_start_eV": {"r²SCAN": 0.14, "PBEsol": 0.12, "RPBE": 0.12}, "substitution_energy_eV": {"r²SCAN": -0.19, "PBEsol": -0.21, "RPBE": -0.03}, "binding_to_the_vacancy_eV": {"r²SCAN": 0.0, "PBEsol": 0.04, "RPBE": 0.06}, "activation_over_the_host's_own_atom_eV": {"r²SCAN": -0.58, "PBEsol": -0.59, "RPBE": -0.59}, "barrier_of_the_host's_own_atom_eV": {"r²SCAN": 0.93, "PBEsol": 0.86, "RPBE": 0.83}, "vacancy's_formation_energy_with_no_guest_eV": {"r²SCAN": 1.58, "PBEsol": 1.68, "RPBE": 1.55}, "log10_of_the_hop's_rate_per_s": {"100 °C": {"r²SCAN": 8.1, "PBEsol": 8.7, "RPBE": 8.8, "spread": 0.7}, "400 °C": {"r²SCAN": 10.5, "PBEsol": 10.8, "RPBE": 10.9, "spread": 0.4}}, "in_r²SCAN": {"with_no_vacancy": {"distance_from_the_site_Å": 0.1, "neighbours": {"Ni": {"count": 2, "shortest_Å": 2.29, "mean_Å": 2.37}, "Ta": {"count": 8, "shortest_Å": 2.63, "mean_Å": 2.76}}, "charge_e": -0.96, "volume_Å³": 16.6, "moment_μB": 0.0}, "at_the_start": {"neighbours": {"Ni": {"count": 1, "shortest_Å": 2.6, "mean_Å": 2.6}, "Ta": {"count": 8, "shortest_Å": 2.59, "mean_Å": 2.73}}, "charge_e": -1.09, "volume_Å³": 18.7, "moment_μB": 0.0, "atoms_near": "Ta 0.06 0.78 -2.47; Ni -0.46 1.32 2.19; Ta -2.16 -0.54 1.39; Ta -0.06 -2.56 0.65; Ta 2.47 0.70 -0.87; Ta -1.99 1.87 -0.13; Ta 0.95 2.56 0.22; Ta 1.89 0.07 2.07; Ta 1.40 -1.83 -1.96; Ni 3.04 -1.68 0.30"}, "at_the_top": {"neighbours": {"Ta": {"count": 8, "shortest_Å": 2.47, "mean_Å": 2.84}}, "charge_e": -0.97, "volume_Å³": 19.2, "moment_μB": 0.0, "atoms_near": "Ta 0.63 1.30 -2.01; Ta 0.57 -2.11 1.33; Ta -1.58 -0.02 2.03; Ta -1.40 2.33 0.43; Ta 1.97 -1.35 -1.43; Ta -2.77 0.01 -1.51; Ta 2.94 1.15 -0.30; Ta -2.17 -2.40 -0.04; Ni 0.37 -3.12 -0.97; Ni 0.09 1.81 2.78; Ta 1.47 3.00 0.79; Ta -1.00 -1.90 -2.70; Ta 2.37 0.53 2.61"}, "moving_most_across_the_top": "the guest", "at_the_end": {"neighbours": {"Ni": {"count": 1, "shortest_Å": 2.82, "mean_Å": 2.82}, "Ta": {"count": 8, "shortest_Å": 2.52, "mean_Å": 2.73}}, "charge_e": -1.1, "volume_Å³": 18.7, "moment_μB": 0.0}, "jump_Å": 1.67, "neighbours_left_behind": 4, "other_atoms_that_moved_over_1_Å": [], "band": [[0.0, 0.0], [0.3, 0.09], [0.6, 0.28], [0.9, 0.39], [1.2, 0.32], [1.5, 0.21], [1.7, 0.17]], "moved_with_spin": false, "rise_in_the_cell's_pressure_from_start_to_top_GPa": -0.11, "estimated_change_at_a_relaxed_volume_eV": {"barrier": 0.0}}}, {"hop": 2, "cell": 1, "between_sites_of": "Ni", "barrier_eV": {"r²SCAN": 2.2, "PBEsol": 2.28, "RPBE": 1.95}, "end_over_start_eV": {"r²SCAN": 1.79, "PBEsol": 1.94, "RPBE": 1.64}, "substitution_energy_eV": {"r²SCAN": -0.09, "PBEsol": -0.13, "RPBE": 0.04}, "binding_to_the_vacancy_eV": {"r²SCAN": 0.18, "PBEsol": 0.19, "RPBE": 0.17}, "activation_over_the_host's_own_atom_eV": {"r²SCAN": -0.1, "PBEsol": -0.04, "RPBE": -0.09}, "barrier_of_the_host's_own_atom_eV": {"r²SCAN": 2.12, "PBEsol": 2.13, "RPBE": 1.87}, "vacancy's_formation_energy_with_no_guest_eV": {"r²SCAN": 0.81, "PBEsol": 0.81, "RPBE": 0.8}, "log10_of_the_hop's_rate_per_s": {"100 °C": {"r²SCAN": -16.8, "PBEsol": -17.9, "RPBE": -13.4, "spread": 4.5}, "400 °C": {"r²SCAN": -3.3, "PBEsol": -3.9, "RPBE": -1.4, "spread": 2.5}}, "in_r²SCAN": {"with_no_vacancy": {"distance_from_the_site_Å": 0.2, "neighbours": {"Ni": {"count": 6, "shortest_Å": 2.34, "mean_Å": 2.46}, "Ta": {"count": 6, "shortest_Å": 2.7, "mean_Å": 2.88}}, "charge_e": -0.43, "volume_Å³": 14.6, "moment_μB": 0.0}, "at_the_start": {"neighbours": {"Ni": {"count": 5, "shortest_Å": 2.36, "mean_Å": 2.45}, "Ta": {"count": 7, "shortest_Å": 2.63, "mean_Å": 2.93}}, "charge_e": -0.6, "volume_Å³": 15.8, "moment_μB": 0.0, "atoms_near": "Ni 0.99 -1.62 -1.41; Ni -2.29 -0.41 0.52; Ni -1.62 1.66 -0.68; Ni 2.42 0.31 -0.47; Ni -1.48 -0.22 -2.10; Ta -0.86 1.33 2.11; Ta 1.48 -1.83 1.28; Ta 0.99 0.91 -2.40; Ta 1.97 1.30 1.87; Ta 0.72 2.98 -0.09; Ta -1.27 -2.65 -0.91; Ta -1.30 -2.20 2.08"}, "at_the_top": {"neighbours": {"Ni": {"count": 1, "shortest_Å": 2.37, "mean_Å": 2.37}, "Ta": {"count": 7, "shortest_Å": 2.46, "mean_Å": 2.78}}, "charge_e": -0.86, "volume_Å³": 17.8, "moment_μB": 0.0, "atoms_near": "Ni -2.06 -0.05 -1.17; Ta -1.00 2.25 0.03; Ta 1.73 -1.72 -0.36; Ta -1.23 -2.17 0.54; Ta 1.97 1.70 -0.08; Ta -0.29 -0.27 2.88; Ta -2.76 -0.16 1.51; Ni 0.90 -2.40 1.95; Ni 1.01 -1.11 -2.91; Ta 2.49 -0.15 2.14; Ni -1.59 2.01 -2.43"}, "moving_most_across_the_top": "the guest", "at_the_end": {"neighbours": {"Ni": {"count": 1, "shortest_Å": 2.69, "mean_Å": 2.69}, "Ta": {"count": 8, "shortest_Å": 2.52, "mean_Å": 2.68}}, "charge_e": -1.18, "volume_Å³": 17.7, "moment_μB": 0.0}, "jump_Å": 2.42, "neighbours_left_behind": 7, "other_atoms_that_moved_over_1_Å": [], "band": [[0.0, 0.0], [0.1, 0.05], [0.3, 0.27], [0.6, 0.9], [1.2, 1.96], [1.7, 2.29], [2.0, 2.14], [2.4, 1.89], [2.4, 1.85]], "moved_with_spin": false, "rise_in_the_cell's_pressure_from_start_to_top_GPa": 1.25, "estimated_change_at_a_relaxed_volume_eV": {"barrier": 0.02}}}, {"hop": 3, "cell": 2, "between_sites_of": "Ta", "barrier_eV": {"r²SCAN": 0.38, "PBEsol": 0.3, "RPBE": 0.28}, "end_over_start_eV": {"r²SCAN": 0.11, "PBEsol": 0.08, "RPBE": 0.11}, "substitution_energy_eV": {"r²SCAN": -0.57, "PBEsol": -0.71, "RPBE": -0.46}, "binding_to_the_vacancy_eV": {"r²SCAN": 0.15, "PBEsol": 0.13, "RPBE": 0.16}, "activation_over_the_host's_own_atom_eV": {"r²SCAN": -0.01, "PBEsol": 0.01, "RPBE": -0.14}, "barrier_of_the_host's_own_atom_eV": {"r²SCAN": 0.25, "PBEsol": 0.17, "RPBE": 0.26}, "vacancy's_formation_energy_with_no_guest_eV": {"r²SCAN": 1.51, "PBEsol": 1.63, "RPBE": 1.46}, "log10_of_the_hop's_rate_per_s": {"100 °C": {"r²SCAN": 7.8, "PBEsol": 8.8, "RPBE": 9.1, "spread": 1.3}, "400 °C": {"r²SCAN": 10.3, "PBEsol": 10.9, "RPBE": 11.1, "spread": 0.8}}, "in_r²SCAN": {"with_no_vacancy": {"distance_from_the_site_Å": 0.2, "neighbours": {"Ni": {"count": 3, "shortest_Å": 2.35, "mean_Å": 2.6}, "Ta": {"count": 8, "shortest_Å": 2.59, "mean_Å": 2.89}}, "charge_e": -0.69, "volume_Å³": 16.8, "moment_μB": 0.0}, "at_the_start": {"neighbours": {"Ni": {"count": 3, "shortest_Å": 2.43, "mean_Å": 2.51}, "Ta": {"count": 7, "shortest_Å": 2.71, "mean_Å": 2.9}}, "charge_e": -0.65, "volume_Å³": 18.4, "moment_μB": 0.0, "atoms_near": "Ni -1.49 -1.91 0.15; Ni -2.02 1.08 -0.93; Ni 1.86 1.86 -0.12; Ta 2.66 -0.51 -0.13; Ta -0.42 2.72 0.11; Ta 0.79 -2.03 -1.79; Ta 0.91 -2.16 1.60; Ta -1.64 -0.35 2.40; Ta 1.04 0.51 2.73; Ta -2.01 -1.25 -2.27; Ni -2.70 1.76 1.38"}, "at_the_top": {"neighbours": {"Ni": {"count": 3, "shortest_Å": 2.36, "mean_Å": 2.56}, "Ta": {"count": 4, "shortest_Å": 2.63, "mean_Å": 2.77}}, "charge_e": -0.34, "volume_Å³": 18.0, "moment_μB": 0.0, "atoms_near": "Ni -2.18 0.92 -0.02; Ni 1.73 1.57 0.80; Ta 0.71 -2.37 -0.90; Ta -0.54 2.49 1.06; Ta 2.55 -0.79 0.82; Ni -1.49 -2.17 1.09; Ta -2.09 -1.53 -1.33; Ni 1.78 -0.30 -2.39; Ni -1.91 0.57 -2.53; Ni -1.23 2.66 -1.40; Ni -0.24 -1.06 -3.26; Ni 3.20 0.90 -1.14; Ta 0.81 -2.40 2.54; Ta 1.52 3.01 -1.24"}, "moving_most_across_the_top": "the guest", "at_the_end": {"neighbours": {"Ni": {"count": 5, "shortest_Å": 2.44, "mean_Å": 2.58}, "Ta": {"count": 6, "shortest_Å": 2.76, "mean_Å": 2.93}}, "charge_e": -0.33, "volume_Å³": 16.9, "moment_μB": 0.0}, "jump_Å": 1.81, "neighbours_left_behind": 4, "other_atoms_that_moved_over_1_Å": [], "band": [[0.0, 0.0], [0.3, 0.09], [0.5, 0.22], [1.0, 0.34], [1.3, 0.27], [1.6, 0.13], [1.8, 0.07]], "moved_with_spin": false, "rise_in_the_cell's_pressure_from_start_to_top_GPa": 0.0, "estimated_change_at_a_relaxed_volume_eV": {"barrier": 0.0}}}, {"hop": 4, "cell": 3, "between_sites_of": "Ta", "barrier_eV": {"r²SCAN": 0.55, "PBEsol": 0.41, "RPBE": 0.4}, "end_over_start_eV": {"r²SCAN": 0.06, "PBEsol": -0.05, "RPBE": 0.02}, "substitution_energy_eV": {"r²SCAN": -0.56, "PBEsol": -0.73, "RPBE": -0.5}, "binding_to_the_vacancy_eV": {"r²SCAN": -0.12, "PBEsol": -0.12, "RPBE": -0.05}, "activation_over_the_host's_own_atom_eV": {"r²SCAN": 0.52, "PBEsol": 0.42, "RPBE": 0.28}, "barrier_of_the_host's_own_atom_eV": {"r²SCAN": 0.15, "PBEsol": 0.1, "RPBE": 0.17}, "vacancy's_formation_energy_with_no_guest_eV": {"r²SCAN": 2.99, "PBEsol": 3.06, "RPBE": 2.75}, "log10_of_the_hop's_rate_per_s": {"100 °C": {"r²SCAN": 5.4, "PBEsol": 7.4, "RPBE": 7.5, "spread": 2.1}, "400 °C": {"r²SCAN": 9.0, "PBEsol": 10.1, "RPBE": 10.2, "spread": 1.2}}, "in_r²SCAN": {"with_no_vacancy": {"distance_from_the_site_Å": 0.1, "neighbours": {"Ni": {"count": 3, "shortest_Å": 2.35, "mean_Å": 2.43}, "Ta": {"count": 7, "shortest_Å": 2.68, "mean_Å": 2.87}}, "charge_e": -0.55, "volume_Å³": 16.1, "moment_μB": 0.0}, "at_the_start": {"neighbours": {"Ni": {"count": 5, "shortest_Å": 2.34, "mean_Å": 2.5}, "Ta": {"count": 7, "shortest_Å": 2.88, "mean_Å": 3.08}}, "charge_e": -0.28, "volume_Å³": 17.4, "moment_μB": 0.0, "atoms_near": "Ni 1.15 1.34 1.54; Ni -0.04 -2.36 -0.57; Ni -1.55 -0.77 -1.79; Ni 0.15 0.87 -2.44; Ni 0.54 2.50 -0.61; Ta 1.74 -1.91 1.27; Ta -2.82 -0.41 0.52; Ta -1.90 1.86 -1.16; Ta -1.36 1.83 1.82; Ta 0.57 -1.47 -2.90; Ta 0.43 -0.19 3.28; Ta -1.02 -2.62 1.80"}, "at_the_top": {"neighbours": {"Ni": {"count": 5, "shortest_Å": 2.33, "mean_Å": 2.54}, "Ta": {"count": 2, "shortest_Å": 2.68, "mean_Å": 2.8}}, "charge_e": -0.05, "volume_Å³": 17.4, "moment_μB": 0.0, "atoms_near": "Ni -1.02 0.84 -1.92; Ni -0.08 1.22 2.04; Ni -0.66 2.47 -0.06; Ta 0.46 -1.85 1.89; Ni 1.12 -2.33 -0.76; Ni -1.26 -2.44 -0.02; Ta -0.68 -1.54 -2.38; Ni 1.85 2.24 0.89; Ni -2.70 -0.77 -1.19; Ni 2.83 -1.65 1.03; Ta 2.24 0.28 2.62; Ni 1.47 -0.02 -3.14; Ta 0.78 2.52 -2.26; Ni 2.81 1.61 -1.50"}, "moving_most_across_the_top": "the guest", "at_the_end": {"neighbours": {"Ni": {"count": 7, "shortest_Å": 2.5, "mean_Å": 2.65}, "Ta": {"count": 5, "shortest_Å": 2.88, "mean_Å": 3.08}}, "charge_e": -0.16, "volume_Å³": 16.9, "moment_μB": 0.0}, "jump_Å": 2.33, "neighbours_left_behind": 7, "other_atoms_that_moved_over_1_Å": [], "band": [[0.0, 0.0], [0.2, 0.06], [0.8, 0.35], [1.3, 0.48], [1.7, 0.36], [2.0, 0.15], [2.3, 0.05]], "moved_with_spin": false, "rise_in_the_cell's_pressure_from_start_to_top_GPa": -0.22, "estimated_change_at_a_relaxed_volume_eV": {"barrier": -0.01}}}], "run_times": ["r²SCAN relaxations and elastic bands in our DFT code, for a hop into a vacancy, 7 runs (99 atoms): 31 to 48 s each on one H100.", "searches for lower electronic states, and single points in r²SCAN, PBEsol and RPBE, in our DFT code, 6 runs (99 to 100 atoms): 58 to 183 s each on one H200.", "a search for paths on the learned potential PET-MAD-S 1.6, 4 runs (99 atoms): 524 to 755 s each on 4 vCPUs (AMD EPYC).", "searches for lower electronic states, and single points in r²SCAN, PBEsol and RPBE, in our DFT code, 9 runs (99 to 100 atoms): 55 to 209 s each on one H100.", "r²SCAN relaxations in our DFT code, of a guest on the host's site, 4 runs (100 atoms): 284 to 450 s each on 8 vCPUs (AMD EPYC 9755).", "r²SCAN relaxations and elastic bands in our DFT code, for a hop into a vacancy (99 atoms): 27 s on one H200.", "r²SCAN relaxation of an element's crystal in our DFT code, 3 runs (1 to 2 atoms): 7 to 11 s each on 8 vCPUs (AMD EPYC).", "PBEsol relaxation of an element's crystal in our DFT code, 3 runs (1 to 2 atoms): 6 to 8 s each on 8 vCPUs (AMD EPYC).", "RPBE relaxation of an element's crystal in our DFT code, 3 runs (1 to 2 atoms): 7 to 9 s each on 8 vCPUs (AMD EPYC)."]}